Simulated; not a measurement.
{"formula": "Cu2HfTe2Se", "space_group": "C2/m", "property": "point defect", "of": {"defect": "F on Te's site", "site": ["Te", "4i", 0.419, 0, 0.6294]}, "method": {"name": "r²SCAN supercell at one k-point, searched from several starting structures in PBEsol, corrected for its size, and set against HSE06's band edges", "program": "VASP 6.6.1, with our DFT code for the band edges and the permittivity, and pydefect 0.10.1 for the correction"}, "notes": ["Charges from +1 to −1 were calculated, in a supercell of 48 atoms whose images lie 10.8 Å apart. There, at one mean-value k-point, away from Γ, VASP relaxed eleven defect structures with PBEsol, and then, with r²SCAN, the best at each charge that the defect held. A relaxation stops, often at its first step in the second functional, once it is predicted to gain under 4 meV more in the first or 8 meV in the second, and that gain is counted. One that runs out of steps may have up to 50 meV left. The size correction (after Kumagai and Oba) uses a static permittivity of 11 to 20 by axis. Of two sites it is on the one that is lowest at a charge of +1, by 1.02 eV in PBEsol. Its other charges were started only there, and on another site its levels may differ.", "F₂ is taken as no richer than at 1000 K and 1 bar, and all else is at 0 K.", "Only the nearest neighbours are listed, so longer bonds may be left out.", "The remaining notes are on the crystal's structure and ground state.", "r²SCAN puts Cu's and Ag's filled d levels too high, so such a compound's gap is typically 0.6 to 1.1 eV too narrow, and can close."], "caution": "Some of these results are doubtful; see the notes after them.", "values": {"host_band_gap_eV": 0.89, "stable_charges": [1, 0], "transition_levels": [{"charges": "+1/0", "above_valence_band_eV": 0.82, "below_conduction_band_eV": 0.07, "kind": "shallow donor"}], "formation_energy_with_fermi_level_at_valence_band_top_eV": {"+1": 1.48, "0": 2.3}, "formation_energy_with_fermi_level_in_mid_gap_eV": 1.93, "growth_for_these_energies": {"favours_the_defect": "most", "chemical_potentials_from_elements_at_0_K_eV": {"F": -4.42, "Te": -0.22}, "in_equilibrium_with": ["the phases into which the crystal would decompose, in its place", "elemental Cu", "solid Cu₇Te₄ from OQMD", "solid Cu₂HfTe₃ from the Materials Project", "solid HfF₄ from the Materials Project"]}}, "structure": {"cell": {"a": 19.885, "b": 4.021, "c": 7.238, "beta": 98.39}, "sites": [["Cu", "4i", 0.0451, 0, 0.1569], ["Cu", "4i", 0.287, 0, 0.5761], ["Hf", "4i", 0.3579, 0, 0.9488], ["Te", "4i", 0.2498, 0, 0.2166], ["Te", "4i", 0.419, 0, 0.6294], ["Se", "4i", 0.083, 0, 0.854]], "relaxed_in": "r²SCAN", "starting_structure": "a calculated one from the Open Quantum Materials Database"}, "ground_state": {"method": "r²SCAN", "program": "our DFT code", "energy_above_hull_meV_per_atom": 14, "magnetic_order": "none"}, "notes_on_the_results": {"notes": ["Aligned by the mean electrostatic potential, HSE06's valence-band top lies 0.31 eV below r²SCAN's, and its conduction-band bottom 0.09 eV above r²SCAN's, whose gap is 0.49 eV with the supercell's settings. These values leave out spin–orbit coupling, which narrows the ground state's gap by 0.09 eV. Unless it is said below, a deep level stays put while those edges move, so its depth changes by that edge's shift.", "The level (+1/0) is shallow: no deeper state of its electron was found by a search that began in PBEsol, and a hydrogen-like model with a calculated band mass of 1 free-electron masses binds it by roughly 0.068 eV.", "At a charge of +1, it has 1 Hf at 1.90 Å, where Te had 3 Cu at 2.58 Å and 1 Hf at 2.76 Å (of which 3 Cu are now 2.91 Å away), and lies 0.9 Å off the site.", "These energies put the crystal 14 meV per atom above its competing phases of other formulas, which is within the functional's error, so it is taken as level with them, which narrows the chemical potentials' range or fixes them.", "At a charge of −1 the extra electrons spread widely from each of the search's usual starting structures that settled in PBEsol, whose conduction band lies too low. So four distorted starting structures were relaxed again at a k-point where that band lies 0.06 eV higher. None gave a settled structure with those electrons localised in the gap. A DX centre isn't ruled out.", "With the Fermi level at the valence-band top, the formation energy is 3.84 eV at a charge of −1. By these runs that charge is never stable, and in a larger cell the defect may not keep it."], "on_the_method": {"known_error": "Twenty donors' levels were 0.15 eV from measured ones on average, but the seven deeper than 0.1 eV were 0.4 off and the worst 1.4; formation energies were 0.5 eV off for Schottky and Frenkel pairs, nearly all in halides, and a like calculation of neutral oxygen vacancies was 0.8 eV off."}}, "run_times": {"this_property": ["Our DFT code, r²SCAN single point (12 atoms, 36 k-points): 14 s on 4 vCPUs (AMD EPYC).", "Our DFT code, HSE06 single point with band energies (12 atoms, 64 k-points, bands at 4 k-points): 6.8 min on 16 vCPUs (AMD EPYC).", "Our DFT code, HSE06 single point (12 atoms, 64 k-points): 3.2 min on 16 vCPUs (AMD EPYC).", "Our DFT code, r²SCAN single point with band energies (12 atoms, 80 k-points, bands at 4 k-points): 19 s on 4 vCPUs (AMD EPYC).", "Our DFT code, r²SCAN DFPT Γ-point phonons, permittivity and Born charges with their ground state (12 atoms, 135 k-points, 375-point k-mesh for the density and further k-points of its own for the field's response): 5.8 min on 16 vCPUs (AMD EPYC).", "pydefect, finite-size charge corrections, 11 runs: 2 to 3 s each on 4 vCPUs, summing to 23 s.", "Its runs, timed or not, include those on the perfect crystal, and any on an element, but not those behind its hull of competing phases."]}}